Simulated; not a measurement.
{"formula": "LaMgZn2Ga2", "space_group": "P-3m1", "property": "relaxed structure and formation energy", "method": {"name": "r²SCAN", "program": "dft", "known_error": "On alloys and other crystals with few anions or none in our tests, it missed measured formation enthalpies by 0.05 eV per atom and volumes by 1.5% on average. Its competing phases and elements may have used any of our builds. Put on one zero, their energies agreed within 0.13 meV per atom in nine of ten, but about one magnetic run in fifty ended in another state."}, "notes": ["A learned potential took the relaxation's first steps, and DFT finished it. No distortion of lower symmetry was looked for, except any that an order of spins or orbitals brings, so the crystal may be unstable against one.", "The hull is built from a list of measured and predicted phases of these elements, in the same method. Most of those were relaxed by a learned potential and then loosely by DFT, which in a few left the potential's cell as it was.", "The states at the Fermi level are averaged over about 0.1 eV.", "Our list of phases has no other structure of this formula, so none was compared."], "values": {"formation_energy_eV_per_atom": -0.475, "energy_above_hull_meV_per_atom": 26, "cohesive_energy_eV_per_atom": 2.85, "band_gap_eV": 0.0, "states_at_fermi_level_per_eV_per_atom": 0.4, "unenhanced_sommerfeld_coefficient_mJ_per_K2_per_mol_of_atoms": 0.94, "density_g_per_cm3": 6.03, "volume_Å3_per_atom": 19.91, "magnetic_order": "none", "dimensions_of_bonding": 3, "is_polar": false, "nearest_neighbours_Å": {"Zn–Ga": 2.52, "Mg–Zn": 2.9, "La–Ga": 3.21}, "neighbours": {"La": "6 Ga at 3.21 Å, 6 Zn at 3.34 Å and 2 Mg at 3.63 Å", "Mg": "6 Zn at 2.90 Å, 6 Ga at 3.00 Å and 2 La at 3.63 Å", "Zn": "4 Ga (3 at 2.52 and 1 at 3.08 Å), 3 Mg at 2.90 Å and 3 La at 3.34 Å", "Ga": "4 Zn (3 at 2.52 and 1 at 3.08 Å), 3 Mg at 3.00 Å and 3 La at 3.21 Å"}, "shortest_distances_of_other_pairs_Å": {"Zn–Zn": 3.83}, "lowest_mixture_of_other_formulas": [{"formula": "LaZn2Ga2", "space_group": "I4/mmm", "share_of_atoms": 0.556, "formation_energy_eV_per_atom": -0.59, "structure_is_from": "Alexandria"}, {"formula": "LaMg2Ga2", "space_group": "I4/mmm", "share_of_atoms": 0.278, "formation_energy_eV_per_atom": -0.523, "structure_is_from": "OQMD"}, {"formula": "MgZn2", "space_group": "P6_3/mmc", "share_of_atoms": 0.167, "formation_energy_eV_per_atom": -0.165, "structure_is_from": "the Materials Project"}], "energy_above_that_mixture_meV_per_atom": 26}, "structure": {"cell": {"a": 4.356, "c": 7.27}, "sites": [["La", "1a", 0, 0, 0], ["Mg", "1b", 0, 0, 0.5], ["Zn", "2d", "1/3", "2/3", 0.3016], ["Ga", "2d", "1/3", "2/3", 0.7246]], "relaxed_in": "r²SCAN", "before_relaxation": {"source": "a calculated one from the Alexandria database", "space_group": "P-3m1", "cell": {"a": 4.417, "c": 7.207}, "sites": [["La", "1a", 0, 0, 0], ["Mg", "1b", 0, 0, 0.5], ["Zn", "2d", "1/3", "2/3", 0.2951], ["Ga", "2d", "1/3", "2/3", 0.7298]]}}, "notes_on_the_results": {"notes": ["The formation energy is relative to double hcp La, hcp Mg, hcp Zn and α-Ga.", "No lower state came from starting with parallel or opposed spins."]}, "run_times": {"relaxation_and_ground_state": ["The learned potential PET-MAD, first guess at the structure, which DFT may not use (6 atoms): 14 s on 4 vCPUs (AMD EPYC).", "r²SCAN single point, 9 runs: from 6 s (6 atoms, 320 k-points, light settings) to 12 s (12 atoms, 192 k-points, spin-polarised, light settings) on 4 vCPUs (AMD EPYC), summing to 79 s.", "r²SCAN single point, 2 runs (12 atoms, spin-polarised, light settings): 8 s (256 k-points) and 10 s (160 k-points) on 16 vCPUs (AMD EPYC).", "r²SCAN relaxation (6 atoms, 375 k-points, 6 steps): 16 s on 4 vCPUs (AMD EPYC).", "r²SCAN single point with band energies (6 atoms, 450 k-points, bands at 237 k-points): 21 s on 4 vCPUs (AMD EPYC).", "Together these used 13 vCPU-minutes."]}}